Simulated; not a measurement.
{"formula": "ScAg2Sb", "space_group": "P4/mmm", "property": "orbital make-up of the electronic states", "method": {"name": "r²SCAN, with Löwdin's projections of the states", "program": "our DFT code", "known_error": "In our tests on 61 crystals, our DFT code and VASP agreed within 0.05 eV on a centre and 1 point on a share nine times in ten, but another choice of orbitals often changes a share by 10 to 60% of itself, and typically moves a centre by 0.1 eV, or by 0.3 for an early metal's d and 0.7 for a metal's p."}, "notes": ["Our DFT code projects the states on free atoms' orbitals, made orthogonal by Löwdin's method, and our own script averages over energy, so counts and shares are approximate.", "A shell's centre is the mean energy of the middle 80% of its filled states, over all its element's atoms, and its marks are the means around their 10% and 90% points. Its count includes its share of the bonds, so a formally empty shell has one too.", "Energies are from the Fermi level, and states are counted down to −12 eV, or −17 for Sc 3d, Sb 5s and Sb 5p. A shell may have gaps between its marks, so its centre is a mean and needn't be a level. Weight in a distant band can pull a mark far out, and the centre too.", "Densities of states are of both spins, and are converged to about 5%, except beside narrow peaks and in dips. Those at the Fermi level are averaged over about 0.1 eV, so beside a steep edge they take in its tail.", "The rest of the states lies in shells that aren't named, such as most elements' outer s, or in no orbital, as between the atoms. Most metals' empty p shells aren't projected on, so their neighbours' counts and shares take in part of that weight.", "The d shell of Sc is wide enough to take in part of the neighbours' states, so its weight in the filled states and at the Fermi level can be too high.", "These states are calculated without spin–orbit coupling, which would split Sb 5p."], "structure": {"cell": {"a": 4.108, "c": 4.803}, "sites": [["Sc", "1a", 0, 0, 0], ["Ag", "2e", 0, 0.5, 0.5], ["Sb", "1c", 0.5, 0.5, 0]], "relaxed_in": "r²SCAN", "starting_structure": "a calculated one from the Alexandria database"}, "values": {"filled_shells": {"Sc 3d": {"electrons_per_atom": 2.0, "centre_eV": -2.19, "lower_mark_eV": -6.3, "upper_mark_eV": -0.4}, "Ag 4d": {"electrons_per_atom": 9.8, "centre_eV": -4.96, "lower_mark_eV": -5.9, "upper_mark_eV": -3.8}, "Sb 5s": {"electrons_per_atom": 1.7, "centre_eV": -9.92, "lower_mark_eV": -10.8, "upper_mark_eV": -5.1}, "Sb 5p": {"electrons_per_atom": 3.9, "centre_eV": -3.38, "lower_mark_eV": -5.9, "upper_mark_eV": -1.2}}, "states_at_the_fermi_level_per_eV_per_atom": 0.28, "mean_states_per_eV_per_atom_in_ranges_from_the_fermi_level": {"−1.5 to 0 eV": 0.38, "−0.3 to 0 eV": 0.26, "0 to 0.3 eV": 0.29, "0 to 1.5 eV": 0.5}, "shares_at_the_fermi_level_percent": {"Sc 3d": 55, "Sb 5p": 10, "Ag 4d": 7, "Sb 5s": 1, "the rest": 27}, "states_at_the_fermi_level_per_eV_per_atom_of_its_element": {"Sc 3d": 0.62, "Ag 4d": 0.042, "Sb 5s": 0.006, "Sb 5p": 0.11}}, "ground_state": {"method": "r²SCAN", "program": "our DFT code", "energy_above_hull_meV_per_atom": 165, "magnetic_order": "none"}, "notes_on_the_results": {"notes": ["Within 1.5 eV of the Fermi level the density of states, per eV and atom and averaged over about 0.1 eV, is highest (0.85) at the upper end of that range. Within 1.5 eV of the Fermi level it is lowest (0.26) at −0.15 eV."]}, "run_times": {"this_property": ["Our DFT code, r²SCAN single point with density of states (4 atoms, 648 k-points, 3,584-point k-mesh for the density of states): 44 s on 4 vCPUs (Intel Xeon)."]}}